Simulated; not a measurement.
{"formula": "Cu2FeInS4", "space_group": "I-42m", "property": "altermagnetism and spin splitting", "method": {"name": "r²SCAN", "program": "dft", "known_error": "Its classing of a given order agreed with a second analysis for all 137 antiferromagnets in our tests, so it is as sure as the calculated order and structure."}, "notes": ["These values belong to the calculated collinear order, which may well not be the real one, and another order would have others.", "In the calculated order, spins are opposed in half of the Fe–Fe pairs at 5.42 Å and in half at 6.59 Å. The real crystal's pattern can be another.", "The remaining notes are on the crystal's structure and ground state.", "r²SCAN can choose the wrong magnetic order, or give one to a crystal that really has none."], "caution": "The crystal's structure or ground state is in some doubt; see the notes after the results.", "values": {"is_altermagnet": false, "largest_spin_moment_within_a_sphere_μB": 3.5}, "structure": {"cell": {"a": 5.418, "c": 10.717}, "sites": [["Cu", "4d", 0, 0.5, 0.25], ["Fe", "2a", 0, 0, 0], ["In", "2b", 0, 0, 0.5], ["S", "8i", 0.234, 0.234, 0.1324]], "relaxed_in": "r²SCAN", "starting_structure": "a calculated one from the Alexandria database"}, "ground_state": {"method": "r²SCAN", "program": "dft", "energy_above_hull_meV_per_atom": 21, "magnetic_order": "antiferromagnetic"}, "notes_on_the_results": {"notes": ["It isn't an altermagnet, since a translation takes one spin's atoms to the other's, which makes the two spins' bands the same at every k-point. None of the orders that were searched is one.", "The remaining notes are on the crystal's structure and ground state.", "A non-collinear magnetic order, of which none was calculated, is likely to be lower.", "Without a U, the gap in r²SCAN of a compound with moments on an open d shell can be several times too narrow."]}}